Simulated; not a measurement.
{"formula": "Ba4TiAs4", "space_group": "P4_2/nmc", "property": "Bader charges", "method": {"name": "r²SCAN+rVV10, with Bader's analysis of the density", "program": "our DFT code", "known_error": "In our tests on over 100 crystals, our DFT code's and VASP's mean charges of an element differed by 0.01 e in the median, and by about 0.3 e at most, in perchlorates, where our DFT code's match a calculation with all the electrons."}, "notes": ["A Bader charge is not an oxidation state: in a salt it's usually smaller, and in an alloy it also counts how the atoms share the space.", "Our own script averages the atoms' charges, and gives any maximum of the density on a bond between two like atoms of a non-metal or metalloid to those atoms."], "caution": "The crystal's structure or ground state is in some doubt; see the notes after the results.", "values": {"mean_charges_e": {"Ba": 1.33, "Ti": 1.42, "As": -1.68}, "mean_basin_volumes_Å3": {"Ba": 30.2, "Ti": 11.5, "As": 43.1}}, "structure": {"origin_choice": 2, "cell": {"a": 9.369, "c": 6.943}, "sites": [["Ba", "8g", 0.25, 0.0242, 0.5767], ["Ti", "2a", 0.75, 0.25, 0.75], ["As", "8g", 0.25, 0.5293, 0.0527]], "relaxed_in": "r²SCAN+rVV10", "starting_structure": "a calculated one from the Alexandria database"}, "ground_state": {"method": "r²SCAN+rVV10", "program": "our DFT code", "energy_above_hull_meV_per_atom": 23, "magnetic_order": "none"}, "notes_on_the_results": {"notes": ["The remaining notes are on the crystal's structure and ground state.", "The crystal lies 23 meV per atom above another structure of this formula, a measured one (COD 1536175) in space group P-43n.", "At its size, the gap in r²SCAN+rVV10 is typically 20 to 40% too narrow, by our tests, and can be under half the real one."]}, "run_times": {"this_property": ["Our DFT code, r²SCAN+rVV10 single point with Bader charges (18 atoms, 72 k-points): 58 s on 4 vCPUs (AMD EPYC)."]}}